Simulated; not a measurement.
{"material": "amorphous SiO₂/largely crystalline HfO₂ with an oxide layer of 50% Ba and 50% Pa", "family": "dipole layers between amorphous silica and largely crystalline hafnia", "design": {"dopant": "Ba", "codopant": "Pa", "share": 50}, "added_cations_1e14_per_cm2": {"Ba": 3.63, "Pa": 3.63}, "method": "Learned potentials made this structure. NEP89 quenched the two films, and PET-MAD relaxed them, and then, with every mass set to 25 u, melted the middle of the stack at 5000 K, held it at 3200 K for 4.5 ps, cooled it to 1400 K in 9 ps and then to 100 K, and relaxed it. r²SCAN at 500 eV (PAW, Γ point, dipole correction) then relaxed it for up to 12 steps, towards 0.12 eV/Å. Atoms tagged 0 stayed where the potentials put them, and those tagged 2 moved as one body. The undoped stacks' and crystalline oxides' values were calculated beforehand in the DFT code, with the same PAW files. A threshold shift is the vacuum step of a blank, which is the same stack with a layer of HfO₂, less this stack's.", "check_against_measurements": "This method missed its check: for six elements, differences between mean shifts were 0.32 V off, where 0.25 was allowed and predicting no change gives 0.44. That supports a large change's direction, and not its size. The other quantities are unchecked. No measured shift was compared for Ba. No measured shift was compared for Pa.", "limits": "There is no silicon channel, gate metal or fixed charge, and the layer was put at the interface by hand. The potentials have no explicit long-range electrostatics. PET-MAD's energies favour large dipoles more than r²SCAN's do, so it probably exaggerates differences between layers. The slab's free faces can set its gap. The melt's height is fixed by an assumed volume for each oxide, which the added thickness mostly repeats.", "note": "This is one small glass. Its step scatters from glass to glass by 0.6 to 1.2 V, depending on the layer, so only the mean of many is a prediction. A state's shares are as the DFT code divides it among the atoms, and another division would give other shares.", "zero_of_the_shifts": "The blank only adds HfO₂ to HfO₂, which should shift nothing, yet its vacuum step lies 0.26 ± 0.05 V from that of the stack with no layer, for an unknown cause. So the zero of these shifts is unsure by about that much, and those from the blank were mostly more negative than the measured ones.", "threshold_shift_of_all_cells_V": {"mean": -0.665, "standard_error": 0.073, "cells": 128, "mean_from_the_stack_with_no_layer": -0.401}, "r2SCAN": {"vacuum_step_hafnia_less_silica_eV": -1.306, "slab_gap_eV": 2.863, "highest_filled_state_shares": {"O": 0.91, "Si": 0.05, "Hf": 0.0, "Ba": 0.04, "Pa": 0.0}, "lowest_empty_state_shares": {"O": 0.12, "Si": 0.0, "Hf": 0.01, "Ba": 0.0, "Pa": 0.87}, "threshold_shift_V": -0.238, "largest_force_left_eV_per_angstrom": 0.383, "dopants": {"Ba": {"effective_coordination_number": 5.69, "oxygen_bond_angstrom": 2.732, "share_of_its_oxygens_on_Si": 0.74, "share_of_its_oxygens_on_Hf": 0.11}, "Pa": {"effective_coordination_number": 5.07, "oxygen_bond_angstrom": 2.158, "share_of_its_oxygens_on_Si": 0.26, "share_of_its_oxygens_on_Hf": 0.53}}, "Si_O_Si_bridges": 41, "oxygens_on_one_Si": 14, "O_O_bonds": 0}, "structure_from_the_learned_potentials": {"cell_angstrom": [10.5, 10.5, 30.0], "elements": "O Si Si Si O O O Si O O O O O O O Si O O Si Si O O Si O O Si O O Si O Si O Si O Si O O O Si O O O O O Si Si O O O Si O O O O Si O O Si O O O O O Si O Si O Si Si Si O O O O O Hf O Hf O O Hf Hf Hf Hf Hf O O O Hf O O O O Hf O Hf O O O O O O O O O O O O O Hf O Hf Hf O Hf Hf O O O O Hf Hf O O O Hf O O Hf O Hf Hf Hf O O O Hf O O O O Hf O O O O O O Ba O O O O Ba Pa O Ba O Pa Ba O O Pa O Pa O", "tags": "1110101001101010110001001000111010000111111011110110101010000101001110101111211111112121212222212212122212221221222111112111222111222211221221211111111111111111111111", "positions_angstrom": [[2.468, 9.86, 11.963], [7.662, 10.189, 12.162], [2.834, 8.622, 10.936], [6.634, 8.382, 7.59], [8.394, 2.01, 17.204], [3.826, 2.789, 8.905], [8.653, 0.202, 10.967], [9.465, 2.589, 8.358], [0.504, 2.255, 7.894], [7.545, 5.149, 11.543], [1.65, 8.384, 9.83], [0.215, 10.23, 7.851], [7.793, 9.7, 16.391], [9.564, 5.928, 6.17], [1.799, 0.61, 14.332], [0.152, 10.073, 6.216], [1.952, 5.012, 12.829], [5.131, 4.241, 11.014], [8.408, 1.641, 5.921], [4.251, 2.934, 7.365], [5.741, 6.997, 7.592], [8.448, 9.089, 13.074], [5.97, 5.375, 7.513], [7.142, 5.053, 6.449], [5.926, 6.904, 10.551], [5.689, 0.572, 6.183], [8.088, 7.968, 7.047], [10.138, 7.206, 8.481], [0.888, 0.681, 15.728], [2.906, 7.188, 11.738], [5.84, 8.516, 10.3], [8.391, 1.663, 7.556], [3.763, 3.497, 10.405], [6.766, 9.087, 9.032], [2.854, 0.858, 6.229], [1.548, 0.157, 5.557], [4.211, 0.313, 5.513], [0.892, 0.671, 10.032], [0.292, 7.47, 9.942], [6.409, 9.34, 11.576], [4.254, 8.905, 10.206], [3.245, 2.922, 18.671], [2.817, 4.842, 10.244], [4.683, 4.481, 7.066], [9.743, 8.161, 12.693], [6.039, 4.153, 15.891], [5.086, 4.086, 17.237], [9.489, 2.39, 10.019], [3.076, 2.492, 6.304], [3.494, 4.141, 17.545], [0.688, 6.087, 10.717], [6.43, 4.784, 8.949], [9.822, 8.186, 11.044], [9.149, 4.119, 7.961], [6.33, 5.249, 10.531], [2.651, 0.53, 7.839], [9.928, 0.106, 15.317], [9.586, 7.378, 6.947], [9.504, 0.503, 5.522], [8.792, 3.213, 5.522], [6.974, 1.133, 5.332], [3.262, 2.475, 11.49], [6.045, 9.573, 6.677], [1.271, 10.383, 12.94], [5.433, 1.809, 7.22], [8.686, 4.574, 6.467], [0.196, 1.002, 12.335], [10.025, 1.047, 10.828], [2.152, 5.727, 11.419], [1.196, 0.878, 8.473], [5.287, 5.015, 14.749], [10.424, 8.464, 6.05], [6.674, 0.153, 18.947], [10.217, 2.496, 19.052], [0.982, 7.381, 17.132], [8.31, 6.583, 19.275], [10.107, 1.307, 22.852], [3.058, 3.976, 20.544], [6.596, 5.529, 19.051], [8.414, 2.656, 20.968], [4.924, 1.354, 19.126], [10.168, 3.974, 20.489], [10.038, 9.304, 20.582], [6.613, 9.331, 20.565], [6.607, 5.086, 24.241], [1.332, 7.956, 20.977], [4.858, 9.038, 24.606], [4.74, 2.645, 20.939], [4.858, 7.67, 23.135], [4.74, 5.179, 20.68], [3.102, 3.835, 22.655], [6.607, 6.554, 22.846], [10.11, 3.835, 22.658], [10.106, 5.084, 24.244], [3.105, 1.306, 22.85], [8.301, 1.435, 19.285], [4.854, 3.789, 24.606], [1.359, 9.034, 24.607], [7.242, 0.848, 13.179], [10.106, 6.554, 22.851], [3.071, 7.978, 19.138], [1.359, 3.788, 24.618], [1.356, 0.977, 24.668], [8.357, 0.981, 24.666], [4.906, 7.928, 20.978], [8.353, 6.232, 24.665], [6.614, 3.833, 22.658], [4.858, 0.979, 24.66], [2.637, 4.183, 16.231], [4.857, 2.42, 23.134], [6.614, 9.083, 22.652], [1.172, 1.011, 18.6], [1.356, 7.669, 23.132], [1.356, 6.231, 24.665], [8.357, 7.671, 23.133], [1.402, 6.81, 19.136], [6.612, 2.666, 19.143], [1.423, 2.762, 21.025], [5.392, 8.77, 14.991], [4.859, 10.443, 20.654], [10.107, 10.331, 24.238], [3.032, 9.43, 20.536], [9.902, 5.196, 18.663], [4.82, 7.256, 17.258], [3.108, 6.555, 22.85], [6.609, 10.335, 24.237], [10.109, 9.084, 22.651], [8.386, 10.474, 20.786], [6.572, 4.097, 20.539], [8.423, 5.145, 20.746], [1.356, 2.422, 23.142], [8.359, 2.424, 23.139], [3.106, 10.331, 24.237], [8.362, 3.789, 24.616], [8.301, 7.889, 20.972], [4.976, 0.648, 17.142], [3.106, 5.084, 24.242], [6.61, 1.306, 22.847], [0.532, 8.972, 13.325], [4.858, 6.231, 24.668], [8.36, 9.038, 24.608], [4.902, 6.723, 19.256], [3.106, 9.083, 22.65], [10.081, 7.863, 19.153], [9.095, 2.768, 14.746], [3.064, 0.379, 19.014], [8.528, 7.207, 17.21], [9.517, 6.788, 13.425], [9.765, 4.374, 12.674], [3.151, 5.416, 18.599], [10.492, 5.089, 15.459], [9.85, 10.407, 18.615], [1.364, 10.145, 16.912], [6.78, 6.813, 13.722], [9.818, 8.68, 16.897], [1.355, 5.245, 20.462], [2.439, 6.404, 15.068], [1.173, 10.474, 20.46], [9.591, 3.901, 16.641], [3.754, 2.898, 13.833], [7.545, 4.661, 16.234], [6.592, 8.051, 18.996], [7.822, 1.18, 15.284], [6.162, 2.595, 15.329], [5.582, 9.163, 16.903], [0.856, 2.034, 16.614]]}, "structure_after_r2SCAN": {"cell_angstrom": [10.5, 10.5, 30.0], "elements": "O Si Si Si O O O Si O O O O O O O Si O O Si Si O O Si O O Si O O Si O Si O Si O Si O O O Si O O O O O Si Si O O O Si O O O O Si O O Si O O O O O Si O Si O Si Si Si O O O O O Hf O Hf O O Hf Hf Hf Hf Hf O O O Hf O O O O Hf O Hf O O O O O O O O O O O O O Hf O Hf Hf O Hf Hf O O O O Hf Hf O O O Hf O O Hf O Hf Hf Hf O O O Hf O O O O Hf O O O O O O Ba O O O O Ba Pa O Ba O Pa Ba O O Pa O Pa O", "tags": "1110101001101010110001001000111010000111111011110110101010000101001110101111211111112121212222212212122212221221222111112111222111222211221221211111111111111111111111", "positions_angstrom": [[2.486, 9.919, 11.926], [7.658, 10.175, 11.958], [2.84, 8.674, 10.902], [6.634, 8.382, 7.59], [8.115, 1.981, 16.848], [3.826, 2.789, 8.905], [8.674, 0.123, 10.762], [9.465, 2.589, 8.358], [0.504, 2.255, 7.894], [7.535, 5.126, 11.501], [1.654, 8.438, 9.802], [0.215, 10.23, 7.851], [7.603, 9.821, 16.042], [9.564, 5.928, 6.17], [1.736, 0.622, 14.284], [0.152, 10.073, 6.216], [1.996, 5.036, 12.734], [5.128, 4.163, 11.009], [8.408, 1.641, 5.921], [4.251, 2.934, 7.365], [5.741, 6.997, 7.592], [8.476, 9.196, 12.98], [5.97, 5.375, 7.513], [7.142, 5.053, 6.449], [5.861, 6.856, 10.527], [5.689, 0.572, 6.183], [8.088, 7.968, 7.047], [10.138, 7.206, 8.481], [0.742, 0.612, 15.636], [2.913, 7.254, 11.718], [5.813, 8.464, 10.256], [8.391, 1.663, 7.556], [3.719, 3.542, 10.361], [6.766, 9.087, 9.032], [2.854, 0.858, 6.229], [1.548, 0.157, 5.557], [4.211, 0.313, 5.513], [0.91, 0.677, 10.024], [0.317, 7.501, 9.911], [6.428, 9.227, 11.534], [4.254, 8.923, 10.151], [2.971, 2.818, 18.28], [2.927, 4.979, 10.152], [4.683, 4.481, 7.066], [9.735, 8.205, 12.636], [5.877, 4.116, 15.668], [4.808, 4.037, 16.931], [9.487, 2.399, 10.012], [3.076, 2.492, 6.304], [3.206, 4.036, 17.162], [0.736, 6.118, 10.662], [6.43, 4.784, 8.949], [9.817, 8.187, 10.998], [9.149, 4.119, 7.961], [6.296, 5.208, 10.523], [2.651, 0.53, 7.839], [9.771, 0.19, 15.077], [9.586, 7.378, 6.947], [9.504, 0.503, 5.522], [8.792, 3.213, 5.522], [6.974, 1.133, 5.332], [3.042, 2.557, 11.374], [6.045, 9.573, 6.677], [1.254, 10.392, 12.887], [5.433, 1.809, 7.22], [8.686, 4.574, 6.467], [0.13, 0.96, 12.288], [10.015, 1.026, 10.767], [2.207, 5.787, 11.351], [1.196, 0.878, 8.473], [5.178, 5.011, 14.528], [10.424, 8.464, 6.05], [6.351, 0.024, 18.53], [9.684, 2.664, 18.661], [0.595, 7.235, 16.794], [7.868, 6.555, 18.829], [9.665, 1.153, 22.453], [2.714, 3.856, 20.14], [6.173, 5.468, 18.702], [7.966, 2.578, 20.59], [4.522, 1.171, 18.652], [9.681, 4.016, 20.141], [9.615, 9.248, 20.221], [6.216, 9.251, 20.202], [6.165, 4.932, 23.841], [0.837, 7.782, 20.601], [4.417, 8.884, 24.206], [4.333, 2.534, 20.58], [4.417, 7.516, 22.735], [4.311, 5.079, 20.287], [2.661, 3.682, 22.255], [6.165, 6.4, 22.447], [9.669, 3.682, 22.258], [9.665, 4.931, 23.844], [2.663, 1.153, 22.45], [7.893, 1.372, 18.897], [4.412, 3.635, 24.206], [0.918, 8.881, 24.207], [7.173, 0.93, 12.808], [9.664, 6.401, 22.451], [2.612, 7.828, 18.803], [0.917, 3.634, 24.218], [0.914, 0.824, 24.268], [7.915, 0.827, 24.267], [4.465, 7.816, 20.599], [7.912, 6.079, 24.265], [6.172, 3.68, 22.258], [4.416, 0.825, 24.26], [2.418, 4.068, 15.81], [4.416, 2.266, 22.734], [6.173, 8.929, 22.252], [0.811, 1.194, 18.714], [0.915, 7.516, 22.732], [0.914, 6.078, 24.265], [7.916, 7.518, 22.733], [0.913, 6.665, 18.797], [6.167, 2.547, 18.752], [1.043, 2.48, 20.401], [5.371, 8.661, 14.66], [4.477, 10.318, 20.231], [9.665, 10.178, 23.838], [2.642, 9.29, 20.162], [9.606, 5.319, 18.379], [4.382, 7.241, 16.892], [2.667, 6.402, 22.451], [6.168, 10.181, 23.837], [9.667, 8.93, 22.251], [7.948, 10.4, 20.452], [6.132, 3.98, 20.144], [7.973, 5.083, 20.336], [0.914, 2.269, 22.742], [7.917, 2.27, 22.74], [2.664, 10.177, 23.837], [7.92, 3.636, 24.216], [7.891, 7.79, 20.551], [4.508, 0.31, 16.828], [2.664, 4.93, 23.842], [6.169, 1.152, 22.447], [0.562, 8.954, 13.255], [4.417, 6.078, 24.268], [7.919, 8.884, 24.208], [4.44, 6.641, 18.861], [2.664, 8.929, 22.25], [9.67, 7.902, 18.718], [8.972, 2.785, 14.517], [2.613, 0.322, 18.746], [8.025, 7.37, 16.842], [9.464, 6.845, 13.371], [9.828, 4.405, 12.549], [2.741, 5.282, 18.195], [10.334, 4.968, 15.249], [9.552, 10.511, 18.406], [1.018, 9.86, 16.644], [6.755, 6.741, 13.53], [9.61, 8.699, 16.594], [0.989, 5.07, 20.152], [2.441, 6.516, 14.918], [0.803, 10.327, 20.306], [9.42, 3.82, 16.428], [3.606, 2.866, 13.7], [7.365, 4.616, 16.107], [6.133, 7.962, 18.642], [7.704, 1.196, 14.909], [6.013, 2.572, 15.076], [5.582, 8.974, 16.572], [0.699, 1.91, 16.607]]}, "run_times": ["melt and quench of 2 cells with the learned potential PET-MAD, 64 runs (166 atoms): 2,533 to 7,048 s each on 4 vCPUs (AMD EPYC, Intel Xeon).", "r²SCAN relaxation, 128 runs (166 atoms): 292 to 1,799 s each on 16 vCPUs (AMD EPYC, Intel Xeon).", "HSE06 single point, 4 runs (166 atoms): 450 to 884 s each on 16 vCPUs (AMD EPYC, Intel Xeon)."]}